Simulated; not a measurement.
{"material": "amorphous Fe₈₆B₁₄", "nominal_atomic_percent": {"B": 14.0, "Fe": 86.0}, "how_its_cells_were_made": "The learned potential PET-OMat-S 1.0 cooled 4 melts of about 100 atoms (starting temperature 2400 to 2700 K) at 67 to 73 K/ps, with its pressure corrected to DFT's, to 45% of their starting temperature, and then to 300 K in a few ps. VASP, in r²SCAN at one k-point, with collinear spin from a ferromagnetic start, then relaxed each glass's atoms and volume at 0 K. So fast a quench leaves more disorder than a real glass has, and the composition may really crystallise or unmix.", "cell": "Number 2 of 4. One cell's values scatter about the glass's.", "atoms_in_the_cell": {"B": 14, "Fe": 86}, "structure": {"method": "A learned potential's quench, relaxed in r²SCAN by VASP.", "cubic_cell_side_angstrom": 10.336, "positions_angstrom": {"B": [[0.57, 2.48, 3.43], [6.36, 5.36, 2.2], [1.09, 7.18, 6.05], [6.58, 8.89, 4.67], [2.7, 5.06, 2.9], [6.8, 2.71, 4.71], [6.7, 1.74, 7.5], [6.68, 2.62, 0.24], [2.6, 5.38, 8.48], [8.15, 5.11, 5.3], [1.56, 1.67, 7.18], [3.58, 8.52, 3.64], [4.26, 7.95, 9.82], [8.91, 0.49, 2.05]], "Fe": [[0.62, 6.11, 7.78], [2.81, 0.09, 6.88], [1.34, 0.65, 8.93], [1.46, 3.54, 8.03], [8.49, 1.73, 6.12], [9.87, 9.48, 9.15], [4.43, 6.41, 2.93], [8.03, 6.47, 0.86], [2.99, 6.48, 6.67], [0.26, 0.05, 6.48], [9.52, 8.07, 6.97], [2.63, 2.89, 3.64], [9.94, 0.66, 3.95], [10.27, 7.24, 10.19], [9.78, 7.14, 2.89], [3.47, 1.93, 8.33], [5.25, 2.7, 6.19], [8.86, 1.11, 0.01], [2.61, 1.55, 0.31], [8.23, 6.1, 7.12], [6.45, 0.62, 5.63], [5.77, 7.16, 0.71], [9.99, 6.02, 5.15], [0.17, 2.91, 10.17], [4.19, 8.3, 7.43], [9.94, 1.87, 8.0], [0.66, 4.62, 3.48], [3.9, 4.74, 4.83], [9.28, 2.58, 2.12], [1.53, 6.64, 1.69], [2.48, 8.63, 5.47], [7.64, 9.1, 0.63], [7.62, 1.14, 3.7], [4.4, 3.98, 2.32], [8.21, 9.15, 3.15], [3.51, 5.76, 0.71], [9.31, 5.01, 9.17], [10.01, 5.08, 1.33], [6.67, 8.36, 6.78], [7.24, 3.77, 6.61], [1.67, 4.71, 5.78], [5.55, 9.37, 2.94], [5.99, 8.75, 9.03], [6.25, 4.8, 4.33], [1.79, 3.63, 1.57], [2.14, 6.72, 4.13], [7.91, 7.2, 4.97], [2.01, 0.54, 4.39], [4.62, 6.08, 8.83], [8.08, 3.97, 0.62], [3.43, 0.32, 2.41], [9.99, 9.13, 1.48], [5.01, 9.74, 0.67], [7.98, 2.79, 8.73], [2.42, 7.22, 9.46], [3.01, 2.38, 5.89], [8.4, 9.65, 5.49], [3.38, 3.79, 9.81], [3.47, 8.14, 1.55], [0.9, 1.0, 1.86], [0.61, 2.48, 5.53], [6.89, 0.9, 1.55], [3.53, 9.87, 9.2], [4.81, 2.08, 0.91], [8.86, 3.34, 4.39], [6.75, 7.28, 2.95], [4.96, 1.88, 3.79], [6.28, 0.9, 9.53], [7.94, 10.31, 7.94], [8.33, 5.22, 3.08], [6.75, 3.2, 2.5], [1.28, 5.06, 9.98], [4.93, 7.44, 4.99], [5.17, 0.3, 7.52], [5.71, 5.76, 6.63], [1.71, 9.3, 0.33], [4.44, 9.98, 5.09], [9.65, 4.13, 6.73], [5.69, 4.59, 0.44], [0.1, 8.58, 4.73], [3.83, 4.26, 7.29], [1.6, 8.94, 2.91], [6.92, 5.44, 8.96], [8.14, 7.63, 9.02], [5.6, 3.28, 8.71], [1.48, 8.57, 7.83]]}}, "density": {"method": "The volume that VASP's r²SCAN gave after the learned potential's quench.", "known_error": "Against 31 measured amorphous metals it was 3% high on average, and its root-mean-square error in a change was 9%.", "g_per_cm3": 7.45}}